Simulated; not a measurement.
{"formula": "Na2SiTeO6", "space_group": "R3", "property": "band gap", "method": {"name": "HSE06, without phonons or spin–orbit coupling, but for the values that name the coupling", "program": "dft", "known_error": "In our tests on crystals other than halides to which it gave 4 to 6 eV, HSE06 missed 14 measured band gaps by 0.4 eV on average, nearly always too narrow, and 28 edges of absorption by as much, either way."}, "notes": ["HSE06's band edges were sought on its k-mesh, at points where the ground state's bands lie at or near their edges, and where its own levels pointed to a narrower gap. So a place that symmetry doesn't fix is usually taken from those bands, and is only rough.", "The change that spin–orbit coupling makes to the gap is from HSE06 made self-consistent with it.", "Coordinates of k are in the reciprocal axes of the conventional cell."], "values": {"band_gap_eV": 5.26, "gap_type": "indirect", "valence_top_at": "near k = (0.45, −0.31, 0.4)", "conduction_bottom_at": "Γ", "least_direct_gap_eV": 5.4, "least_direct_gap_at": "Γ", "band_gap_with_spin_orbit_eV": 5.26, "least_direct_gap_with_spin_orbit_eV": 5.4}, "structure": {"cell": {"a": 4.982, "c": 15.865}, "sites": [["Na", "3a", 0, 0, 0], ["Na", "3a", 0, 0, 0.2841], ["Si", "3a", 0, 0, 0.479], ["Te", "3a", 0, 0, 0.8045], ["O", "9b", 0.0123, 0.6178, 0.2079], ["O", "9b", 0.0243, 0.3948, 0.0757]], "relaxed_in": "r²SCAN", "starting_structure": "a calculated one, made by putting other elements into a structure from the Materials Project or the Crystallography Open Database and relaxing it with the learned potential PET-OMat"}, "ground_state": {"method": "r²SCAN", "program": "dft", "energy_above_hull_meV_per_atom": 24, "band_gap_eV": 4.12, "band_gap_with_spin_orbit_eV": 4.12, "magnetic_order": "none"}, "run_times": {"this_property": ["HSE06 single point with band energies, 2 runs (10 atoms): 14 s (50 k-points, bands at 1 k-point) and 17 s (4×4×4 k-mesh, bands at 2 k-points) on 16 vCPUs (Intel Xeon).", "HSE06+SOC single point with band energies (10 atoms, 50 k-points, bands at 1 k-point): 69 s on 16 vCPUs (Intel Xeon Platinum 8375C).", "Together these used 27 vCPU-minutes."]}}